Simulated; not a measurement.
{"formula": "CsClO3", "space_group": "R3m", "property": "lattice thermal conductivity", "of": {"temperature_K": 600}, "method": {"name": "the phonons' Boltzmann equation with three-phonon, four-phonon and isotope scattering, and wave-like tunnelling between branches, on forces from r²SCAN", "program": "The DFT code, phono3py 4.13 and FourPhonon 1.3, with our own scripts for the force constants", "known_error": "In our tests near 300 K, some in PBEsol, crystals that were too anharmonic for this method or had imaginary modes came out at 0.3 to 4 times the measured value."}, "notes": ["Wavevectors q are in the reciprocal axes of the conventional cell.", "The remaining notes are on the crystal's structure and ground state.", "The gap in r²SCAN is typically 20 to 30% too narrow, by our tests."], "caution": "Some of these results are doubtful; see the notes after them.", "structure": {"cell": {"a": 6.434, "c": 8.211}, "sites": [["Cs", "3a", 0, 0, 0], ["Cl", "3a", 0, 0, 0.4644], ["O", "9b", 0.1241, 0.8759, 0.3953]], "relaxed_in": "r²SCAN", "starting_structure": "a measured one from the Crystallography Open Database"}, "values": {"conductivity_W_per_m_K": null}, "ground_state": {"method": "r²SCAN", "program": "dft", "energy_above_hull_meV_per_atom": 90, "magnetic_order": "none"}, "notes_on_the_results": {"notes": ["The conductivity isn't settled, since the calculation gives its phonons a mean width of 39.8% of their frequencies, counting none as over 100%, which is too wide for the method, whose limit is 8%. That width may be the method's error, since the crystal has stiff bonds, with phonons up to 1013 cm⁻¹, and where such bonds swing, as in a molecular ion, this method can overstate four-phonon scattering. Without four-phonon scattering, whose calculated rates are unsure once they are so high, the mean width would be 6.9%. The fitted force constants give no imaginary phonon.", "The solution itself came to 0.88 W/(m K), as a mean over directions. That and the figures below may be far off, and count as no values. In our tests, crystals that were too anharmonic mostly came out at 0.4 to 0.9 times their measured conductivities, but CuI at 4 times. The force constants were fitted to the forces in 166 randomly displaced supercells, with Born charges found by perturbation theory with r²SCAN.", "By direction, the solution came to 1.11 W/(m K) in the plane of a and b, and 0.42 along c.", "The heat capacity is 1.91 MJ/(m³ K). In displacements as large as classical thermal motion's, the cubic forces are 22% of the harmonic ones. The strongest bonds set that figure, which says little of a loosely held atom. Over all the modes, most of which carry little heat, the phonons' widths are on average 39.8% of their frequencies, and would be 6.9% without four-phonon scattering. Four-phonon collisions make 33% of the scattering of those that carry the heat.", "Half of the heat is carried by phonons below 31 cm⁻¹, and nine tenths below 63, in a spectrum that reaches 1013 and whose widest gap runs from 145 to 475. Half is carried by free paths of over 2.5 nm, in modes that hold 1.1% of the heat capacity. Half is carried by phonons that are faster than 1.6 km/s, and half by those that live longer than 1.5 ps. These medians follow whichever modes still carry the heat, so more scattering can raise them. Those figures are of the mean over directions. In the worst one, half of the heat is carried by modes that hold 0.48% of the heat capacity, and the carriers' velocities have a median component that way of 1.3 km/s, and their lifetimes a median of 1.9 ps. In the best, those are 0.71%, 1.3 km/s and 1.3 ps.", "By frequency, in steps of 10 cm⁻¹ from zero, the shares of the heat are 9, 20, 21, 16, 14, 8, 6, 1 and 2%, with 4% above 90. By branch, counted from the lowest at each wavevector, the first 6 carry 27, 32, 35, 2, 1 and 1%, and the other 9 together 2%.", "These are the 8 modes with the largest shares of the heat on this mesh of 2,541 wavevectors, each with its number of equivalent wavevectors, its frequency, speed and lifetime, and their joint share: branch 3 at q = (1/11, 0, 0), ×6, 17 cm⁻¹, 3.0 km/s, 5.7 ps, 4.6%; branch 2 at q = (1/11, 0, 0), ×6, 8 cm⁻¹, 1.7 km/s, 14 ps, 3.9%; branch 3 at q = (1/11, 0, 1/7), ×6, 21 cm⁻¹, 2.7 km/s, 6.2 ps, 3.9%; branch 3 at q = (0, 1/11, 1/7), ×6, 24 cm⁻¹, 2.9 km/s, 3.2 ps, 2.4%; branch 1 at q = (1/11, 0, 0), ×6, 8 cm⁻¹, 1.9 km/s, 6.3 ps, 2.0%; branch 2 at q = (1/11, 1/11, 1/7), ×12, 18 cm⁻¹, 2.2 km/s, 2.7 ps, 1.8%; branch 3 at q = (0, 0, 1/7), ×2, 14 cm⁻¹, 2.4 km/s, 7.9 ps, 1.6%; branch 3 at q = (1/11, 1/11, 1/7), ×12, 32 cm⁻¹, 2.8 km/s, 1.5 ps, 1.5%. The modes nearest Γ also stand for the longer waves that the mesh misses, so their shares, and those of the lowest frequencies, depend on the mesh. The four-phonon rates are sampled at random, so the lifetime and share of a mode that is scattered mostly that way can be far off.", "It would be 20% higher without four-phonon scattering, the same with one isotope of each element, and the same by relaxation times, which treat every collision as resisting the flow. Tunnelling between modes gives 79% of it, or 0.70 W/(m K), which is left out of the shares of the heat above. Our own correction for the longest sound waves, which phono3py's mesh samples poorly, gives 2% of the conductivity. In grains of 100 nm, whose walls scatter every phonon, it is 0.87 W/(m K), or 99% as much. That includes 0.70 W/(m K) of tunnelling, which was calculated again with the walls' scattering added to the modes' widths. Of the heat in those grains, tunnelling aside, half is carried below 32 cm⁻¹ and nine tenths below 64, and the lowest three branches carry 94%. With tunnelling, the conductivity within such a grain is 1.10 W/(m K) along a, 1.10 along b and 0.41 along c. Tunnelling isn't calculated again for the mean values without four-phonon scattering and with one isotope of each element, but is held at 0.70 W/(m K).", "By the fitted force constants, the lowest optical mode at Γ is 79 cm⁻¹, moving the atoms mostly along c, with 39% of its kinetic energy on Cs, 36% on O and 26% on Cl; and the lowest mode of the waves that double the cell, at q = (1/2, 0, 1/2), is 44 cm⁻¹, moving the atoms mostly along c, with 94% of its kinetic energy on Cs. A mode can be low because its atoms are heavy, so these shares needn't show which atom is held most loosely.", "At 600 K its phonons are strongly damped. Heat then also shifts their frequencies, which is left out, and can change the value by a third or more. The widths and the four-phonon share may be too high, and the conductivity too low, since the crystal has stiff bonds, with phonons up to 1013 cm⁻¹, and where such bonds swing, as in a molecular ion, this method can overstate four-phonon scattering.", "A separate calculation of its harmonic spectrum, by frozen waves, found no imaginary mode at its own wavevectors."]}, "run_times": {"this_property": ["Drawing of randomly displaced supercells: 1 s on 4 vCPUs (AMD EPYC).", "r²SCAN single point, 168 runs: from 6 s (20 atoms, 12 k-points) to 18 s (30 atoms, 12 k-points) on 4 vCPUs (AMD EPYC), summing to 30 min.", "r²SCAN single point, 2 runs (30 atoms, 18 k-points): 7 to 8 s each on 16 vCPUs (AMD EPYC).", "r²SCAN DFPT permittivity and Born charges with their ground state (5 atoms, 108 k-points, further k-points of its own for the field's response): 14 s on 4 vCPUs (AMD EPYC).", "phono3py and FourPhonon, phonon Boltzmann transport with three-phonon scattering and randomly sampled four-phonon processes, after a fit of force constants to given forces (5 atoms, 2,541 three-phonon q-points): 2.6 min on 16 vCPUs (AMD EPYC).", "Together these used 2.8 vCPU-hours."]}}